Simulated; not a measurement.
{"material": "amorphous Zr₅₇Ba₃₃Ti₁₀ oxide", "family": "optical oxide films and glasses", "design": {"base": "Zr", "second": "Ti", "second_percent": 10, "third": "Ba", "third_percent": 33, "fourth": null, "fourth_percent": 0}, "nominal_atomic_percent": {"Ba": 12.36, "O": 62.55, "Ti": 3.75, "Zr": 21.35}, "method": "The learned potential PET-MAD-S 1.6 cooled 6 melts of about 100 atoms (starting temperature 3900 to 4400 K) at 86 to 98 K/ps, with its pressure corrected to DFT's, to 45% of their starting temperature, and then to 300 K in a few ps. r²SCAN+rVV10 then relaxed each glass's atoms and volume at 0 K. Springs kept the hot anions from pairing. So fast a quench leaves more disorder than a real glass has, and the composition may really crystallise or unmix. VASP then calculated the cells in r²SCAN+rVV10 at one k-point, without spin. A cell counts as relaxed if no force is over 0.15 eV/Å. A learned potential proposes how the ions follow a strain or a field, and directions in which it slides are pinned. That can leave one cell's modulus a fifth too high. The moduli are Voigt's averages, an upper bound. Neighbours are counted within 1.32 times the cation's usual distance to its three nearest anions, and their means are over the cations. The mean bond length averages each kind of bond's median. The formation energy is from the elements' crystals and molecules, whose runs had their own cutoff and k-meshes, with no correction. The electrons' responses are plain r²SCAN's. The spectrum is of independent electrons on a finer mesh, with the empty bands raised by HSE06's shift. Tauc's line is fitted where α is 30,000 to 200,000 per cm, and no gap is given where it ends well below the cells' lowest transitions. The index is at 633 nm, from ε∞ in a finite field, with that spectrum's dispersion.", "check_against_measurements": {"summary": "Against measurements on dense films and bulk glasses of oxides and oxynitrides, this method's mean error, and its root-mean-square error in a change, were: density 1% low and 5% (45 cases); Young's modulus 18% low and 21% (29 cases); index 1% high and 3% (34 cases); dielectric constant κ 3% low and 37% (76 cases); Tauc gap 13% low and 23% (31 cases, and 1 with no value). Over amorphous materials of all sorts, they were 1% high and 2% for 50 bond lengths, and 1% high and 13% for 53 coordination numbers. No formation energy or thermal conductivity was compared.", "properties": {"density": {"bar": "met", "least_change_taken_as_resolved": "12%"}, "Young's modulus": {"bar": "missed, with an error in a change of 21% (23% among films), against a bar of 11% and 64% for predicting no change", "least_change_taken_as_resolved": "26%"}, "refractive index": {"bar": "missed, with an error in a change of 4.1% among films, against a bar of 3.5% and 19% for predicting no change", "least_change_taken_as_resolved": "7%"}, "dielectric constant κ": {"bar": "missed, with an error in a change of 37% (45% among films), against a bar of 15% and 90% for predicting no change", "least_change_taken_as_resolved": "57%"}, "Tauc gap": {"bar": "missed, with an error in a change of 23%, against a bar of 9% and 39% for predicting no change", "least_change_taken_as_resolved": "26%"}, "mean bond length": {"bar": "missed, with an error in a change of 2.7% among films, against a bar of 2% and 22% for predicting no change", "least_change_taken_as_resolved": "4%"}, "mean coordination number": {"bar": "missed, with an error in a change of 13% (15% among films), against a bar of 10% and 69% for predicting no change", "least_change_taken_as_resolved": "17%"}}}, "known_limit": "In the comparison with measurements, five of nine films with much La or Zr had a calculated κ of 1.6 to 1.8 times the measured one, though two of LaLuO₃ had a third too little. So a rise in κ that comes from adding either may not be real.", "density_g_per_cm3": {"mean": 5.137, "standard_error": 0.015, "cells": 6}, "youngs_modulus_gpa": {"mean": 80.383, "standard_error": 2.197, "cells": 5}, "refractive_index": {"mean": 2.012, "standard_error": 0.009, "cells": 4}, "static_dielectric_constant": {"mean": 18.041, "standard_error": 0.666, "cells": 4}, "tauc_gap_ev": {"mean": 4.903, "standard_error": 0.125, "cells": 4}, "mean_coordination": {"mean": 6.339, "standard_error": 0.037, "cells": 6}, "mean_bond_length_angstrom": {"mean": 2.349, "standard_error": 0.006, "cells": 6}, "formation_energy_ev_per_atom": {"mean": -3.512, "standard_error": 0.003, "cells": 6}, "reuss_lower_bound_on_youngs_modulus_gpa": 72.894, "neighbours": {"Ba": {"O": {"number": 7.486, "median_distance_angstrom": 2.766}}, "O": {"Ba": {"number": 1.481, "median_distance_angstrom": 2.766}, "Ti": {"number": 0.283, "median_distance_angstrom": 1.892}, "Zr": {"number": 2.032, "median_distance_angstrom": 2.108}}, "Ti": {"O": {"number": 4.818, "median_distance_angstrom": 1.892}}, "Zr": {"O": {"number": 5.938, "median_distance_angstrom": 2.108}}}, "spectrum": {"note": "Near and below the gap it includes the defect states that so fast a quench leaves.", "photon_energy_ev": [3.9, 4.4, 4.9, 5.4, 5.9, 6.4, 6.9, 7.4, 7.9], "epsilon_2": [0.0, 0.0, 0.02, 0.333, 1.119, 2.226, 3.531, 4.462, 4.983]}, "notes_on_the_results": {"remarks": ["Cell 2 gave no elastic constants. They came out unstable, which this method's noise can cause.", "HSE06's highest filled and lowest empty levels at Γ, which may be a defect's, lie 4.87, 4.84, 4.65, 5.10 eV apart in the cells. It puts the six levels on each side of the gap 1.17 eV further apart, on average, than r²SCAN does.", "Tauc's line is fitted to the cells' mean r²SCAN spectrum of independent electrons, raised by that much, where α is 30,000 to 200,000 cm⁻¹. α first reaches 10,000 cm⁻¹ at 5.15 eV and 100,000 cm⁻¹ at 5.80 eV.", "The cells' own indices are 2.026, 2.029, 1.996, 1.999, and those cells' mean density is 5.142 g/cm³."]}, "run_times": ["melt and quench on the learned potential PET-MAD-S 1.6 (with VASP's single points, to correct its pressure), 6 runs (99 to 101 atoms): 4,498 to 5,529 s each on 4 vCPUs (AMD EPYC, Intel Xeon).", "r²SCAN+rVV10 relaxation in VASP, 6 runs (99 to 101 atoms): 421 to 1,488 s each on 16 vCPUs (AMD EPYC, Intel Xeon).", "r²SCAN response to a field in VASP, 4 runs (99 to 101 atoms): 1,454 to 3,040 s each on 16 vCPUs (AMD EPYC, Intel Xeon).", "r²SCAN+rVV10 force constants in VASP, 4 runs (99 to 101 atoms): 567 to 890 s each on 16 vCPUs (AMD EPYC, Intel Xeon).", "r²SCAN+rVV10 elastic constants in VASP, 5 runs (99 to 101 atoms): 1,231 to 2,272 s each on 16 vCPUs (AMD EPYC).", "HSE06 levels in VASP, 4 runs (99 to 101 atoms): 367 to 484 s each on 16 vCPUs (AMD EPYC).", "r²SCAN optical spectrum in VASP, 4 runs (99 to 101 atoms): 1,038 to 1,619 s each on 16 vCPUs (AMD EPYC).", "r²SCAN+rVV10 elastic constants in VASP, with no result: 1,868 s on 16 vCPUs (AMD EPYC)."]}